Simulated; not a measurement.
{"material": "Rh(001) on Ga₂O₃(01−12) (corundum structure)", "family": "metal films on oxides and halides", "design": {"metal": "Rh(001)", "substrate": "alpha-Ga2O3(01-12)"}, "interface": "Rh(001) on Ga₂O₃(01−12) (corundum structure)", "metal_structure": "fcc", "model": "A clean film on a clean face, at 0 K. It is strained to a common cell with at least six of its atoms to a layer, and never to a smaller one or a multiple of that, even where the two lattices match, so it usually meets the face at many different sites. The work of adhesion is the work to part them, or twice the metal's surface energy if that is less. The contact angle follows from it by the Young–Dupré equation.", "method": "r²SCAN+rVV10 with PAW at 450 eV, in the DFT code. The learned potential PET-MAD searched for the face's reconstruction and the film's placing, and DFT relaxed the lowest that it found, with the ceramic's lower half held and the film's outer layers rigid. There is no dipole correction. Each material's crystal and surface energy, and an insulator's band edges, were calculated once beforehand, and aren't among this design's timed runs.", "check_against_measurements": {"summary": "The work of adhesion was compared with published wetting, mostly read at second hand (Harding 1970, Ogino 1973, Li 1992, Gladkikh 2015, and others). Nearly all is of liquid drops, whose works were divided by 0.78, the median ratio of the liquids' measured tensions to the calculated surface energies. On 46 pairs, changes were 0.73 J/m² off, against 0.84 for predicting none, but changes of substrate alone were no better than predicting none, and Fe, Co and Ni on silica came out about 1 J/m² too low. So the least change is supported only for a change of metal. A single contact angle, fitted to all pairs, does better, at 0.60. Pairs that reacted in the laboratory were left out, though some are allowed here, such as Ti on MgO. The angle was not scored, and the height and the barrier are unchecked. Three pairs that were found later, on Y₂O₃ and BaTiO₃, were missed by 0.4 to 0.6 J/m², and leave those figures nearly as they are. Only 16 of the listed crystals were compared, so the rest are unchecked, as are films of Sb, Bi and compounds.", "properties": {"work of adhesion": {"bar": "missed, with an error in a change of 0.73 J/m² where at most 0.45 was allowed, and 73% of signs right where 80% were needed", "least_change_taken_as_resolved": "0.8 J/m²"}}, "failed": {"a work of adhesion's change between two substrates": "an error in a change of 0.68 J/m², against a bar of 0.45 and 0.60 for predicting no change"}}, "known_limit": "The work to part is the strained film's, while the metal's surface energy is the unstrained one. The contact angle, the cap on the work of adhesion and any interface energy therefore mix the two, and may be biased where the strain changes the film's area by over 5%, as it does in this cell. The size of that bias wasn't calculated.", "work_of_adhesion_J_per_m2": 2.18, "work_to_part_J_per_m2": 2.18, "work_to_part_before_sides_relax_J_per_m2": 2.94, "work_to_part_by_PET_MAD_J_per_m2": 1.59, "given_back_as_sides_relax_J_per_m2": {"film": 0.08, "ceramic": 0.67}, "contact_angle_degrees": 107, "metal_surface_energy_J_per_m2": 3.08, "ceramic_surface_energy_mean_of_both_faces_J_per_m2": 1.77, "first_layer_above_highest_ceramic_atom_angstrom": 1.73, "first_layer_to_nearest_ceramic_atom": {"Rh–O": {"least_angstrom": 2.05, "mean_angstrom": 2.4, "film_atoms": 14, "film_atoms_near_the_least": 10, "near_means_within_angstrom": 0.35}, "Rh–Ga": {"least_angstrom": 2.45, "mean_angstrom": 2.68, "film_atoms": 14, "film_atoms_near_the_least": 10, "near_means_within_angstrom": 0.35}}, "in_the_top_angstrom_of_a_cell_of_the_bare_face": "4 O and 2 Ga", "area_angstrom2": 105.7, "film_principal_strains": [0.0612, -0.0087], "angle_as_laid_between_film_shortest_in_plane_bond_and_face_shortest_repeat_degrees": 0.0, "k_mesh": [5, 2, 1], "electron_barrier_with_HSE06_edges_eV": 1.57, "ceramic_HSE06_gap_on_its_mesh_eV": 4.76, "barrier_range_over_the_middle_atoms_eV": 0.27, "barrier_definition": "The bulk's HSE06 conduction edge, lined up on the electrostatic potential at the slab's middle atoms, less the slab's r²SCAN+rVV10 Fermi level. The range is the span of those atoms' line-ups. That span is between single sites of a thin, relaxed slab, and isn't the mean's error. In 173 test designs the innermost atoms alone moved the mean by at most about 0.25 eV.", "bulk_HSE06_and_r2SCAN_edges_seconds_on_16_CPUs": 32, "structure_relaxed_by_PET_MAD": {"cell_angstrom": [[0.0, 5.311, 0.0], [-19.898, 0.0, 0.0], [0.0, 0.0, 27.971]], "elements": ["O", "O", "O", "O", "O", "O", "O", "O", "Ga", "Ga", "Ga", "Ga", "Ga", "Ga", "Ga", "Ga", "O", "O", "O", "O", "O", "O", "O", "O", "Ga", "Ga", "Ga", "Ga", "Ga", "Ga", "Ga", "Ga", "O", "O", "O", "O", "O", "O", "O", "O", "O", "O", "O", "O", "O", "O", "O", "O", "Ga", "Ga", "Ga", "Ga", "Ga", "Ga", "Ga", "Ga", "O", "O", "O", "O", "O", "O", "O", "O", "Ga", "Ga", "Ga", "Ga", "Ga", "Ga", "Ga", "Ga", "O", "O", "O", "O", "O", "O", "O", "O", "O", "O", "O", "O", "O", "O", "O", "O", "Ga", "Ga", "Ga", "Ga", "Ga", "Ga", "Ga", "Ga", "O", "O", "O", "O", "O", "O", "O", "O", "Ga", "Ga", "Ga", "Ga", "Ga", "Ga", "Ga", "Ga", "O", "O", "O", "O", "O", "O", "O", "O", "Rh", "Rh", "Rh", "Rh", "Rh", "Rh", "Rh", "Rh", "Rh", "Rh", "Rh", "Rh", "Rh", "Rh", "Rh", "Rh", "Rh", "Rh", "Rh", "Rh", "Rh", "Rh", "Rh", "Rh", "Rh", "Rh", "Rh", "Rh", "Rh", "Rh", "Rh", "Rh", "Rh", "Rh", "Rh", "Rh", "Rh", "Rh", "Rh", "Rh", "Rh", "Rh", "Rh", "Rh", "Rh", "Rh", "Rh", "Rh", "Rh", "Rh", "Rh", "Rh", "Rh", "Rh", "Rh", "Rh"], "positions_angstrom": [[-13.178, 4.218, 5.5], [-8.204, 4.218, 5.5], [-3.229, 4.218, 5.5], [-18.153, 4.218, 5.5], [-14.185, 1.563, 5.5], [-9.21, 1.563, 5.5], [-4.236, 1.563, 5.5], [-19.159, 1.563, 5.5], [-12.602, 0.678, 5.912], [-7.628, 0.678, 5.912], [-2.653, 0.678, 5.912], [-17.577, 0.678, 5.912], [-14.761, 3.334, 5.912], [-9.786, 3.334, 5.912], [-4.812, 3.334, 5.912], [-19.735, 3.334, 5.912], [-10.914, 4.802, 6.48], [-5.939, 4.802, 6.48], [-0.965, 4.802, 6.48], [-15.888, 4.802, 6.48], [-11.475, 2.147, 6.481], [-6.5, 2.147, 6.481], [-1.526, 2.147, 6.481], [-16.449, 2.147, 6.481], [-12.4, 3.638, 7.292], [-7.426, 3.638, 7.292], [-2.451, 3.638, 7.292], [-17.375, 3.638, 7.292], [-14.962, 0.983, 7.292], [-9.988, 0.983, 7.292], [-5.014, 0.983, 7.292], [-0.039, 0.983, 7.292], [-13.213, 0.244, 7.727], [-8.238, 0.244, 7.727], [-3.264, 0.244, 7.727], [-18.187, 0.244, 7.727], [-14.15, 2.899, 7.727], [-9.175, 2.899, 7.727], [-4.201, 2.899, 7.727], [-19.124, 2.899, 7.727], [-10.716, 1.14, 9.079], [-5.742, 1.14, 9.079], [-0.768, 1.14, 9.079], [-15.691, 1.14, 9.079], [-11.67, 3.795, 9.079], [-6.696, 3.795, 9.079], [-1.721, 3.795, 9.079], [-16.645, 3.795, 9.079], [-14.921, 3.031, 9.455], [-9.947, 3.031, 9.455], [-4.972, 3.031, 9.455], [-19.896, 3.031, 9.455], [-12.44, 0.375, 9.455], [-7.466, 0.375, 9.455], [-2.491, 0.375, 9.455], [-17.415, 0.375, 9.455], [-13.413, 1.841, 10.206], [-8.438, 1.841, 10.206], [-3.464, 1.841, 10.206], [-18.387, 1.841, 10.206], [-13.947, 4.496, 10.206], [-8.972, 4.496, 10.206], [-3.998, 4.496, 10.206], [-18.921, 4.496, 10.206], [-14.928, 0.653, 10.952], [-9.952, 0.651, 10.953], [-4.971, 0.654, 10.952], [-19.896, 0.656, 10.947], [-12.441, 3.309, 10.952], [-7.46, 3.306, 10.953], [-2.484, 3.308, 10.954], [-17.417, 3.311, 10.946], [-10.714, 2.538, 11.322], [-5.728, 2.535, 11.323], [-0.76, 2.545, 11.317], [-15.688, 2.543, 11.301], [-11.684, 5.19, 11.323], [-6.699, 5.193, 11.322], [-1.725, 5.198, 11.306], [-16.649, 5.199, 11.317], [-13.206, 3.44, 12.754], [-8.206, 3.439, 12.748], [-3.222, 3.473, 12.756], [-18.141, 3.458, 12.732], [-14.189, 0.824, 12.757], [-9.208, 0.784, 12.748], [-4.209, 0.786, 12.752], [-19.165, 0.803, 12.732], [-12.464, 0.066, 13.061], [-7.465, 0.04, 13.068], [-2.472, 0.029, 13.055], [-17.448, 0.041, 13.056], [-14.945, 2.686, 13.046], [-9.95, 2.696, 13.069], [-4.949, 2.718, 13.062], [0.036, 2.696, 13.058], [-10.945, 4.152, 13.856], [-5.937, 4.149, 13.858], [-0.979, 4.14, 13.847], [-15.904, 4.14, 13.857], [-11.478, 1.497, 13.858], [-6.468, 1.495, 13.858], [-1.504, 1.485, 13.859], [-16.428, 1.486, 13.843], [-12.44, 3.021, 14.58], [-7.47, 2.995, 14.62], [-2.442, 3.005, 14.685], [-17.349, 3.007, 14.671], [-14.972, 0.349, 14.688], [-9.943, 0.339, 14.621], [-4.974, 0.36, 14.581], [-19.957, 0.35, 14.673], [-13.221, 4.842, 14.901], [-8.166, 4.861, 14.932], [-3.181, 4.818, 15.103], [-18.218, 4.798, 14.919], [-14.235, 2.159, 15.132], [-9.247, 2.204, 14.93], [-4.19, 2.181, 14.903], [-19.083, 2.14, 14.921], [-15.764, 4.996, 17.002], [-12.96, 4.948, 16.926], [-10.141, 4.976, 17.021], [-7.297, 4.975, 16.857], [-4.494, 4.941, 16.902], [-1.493, 5.006, 16.826], [-18.574, 4.944, 16.937], [-15.899, 7.658, 16.819], [-12.897, 7.594, 16.898], [-10.089, 7.631, 16.861], [-7.256, 7.632, 17.021], [-4.432, 7.606, 16.926], [-1.633, 7.652, 16.998], [-18.717, 7.599, 16.936], [-17.218, 6.294, 18.734], [-14.387, 6.268, 18.764], [-11.553, 6.281, 18.72], [-8.704, 6.275, 18.762], [-5.83, 6.241, 18.712], [-3.013, 6.265, 18.74], [-0.173, 6.24, 18.738], [-17.223, 3.586, 18.738], [-14.383, 3.608, 18.74], [-11.566, 3.585, 18.71], [-8.69, 3.62, 18.764], [-5.842, 3.626, 18.718], [-3.01, 3.613, 18.765], [-0.18, 3.636, 18.733], [-15.805, 4.946, 20.577], [-12.963, 4.946, 20.577], [-10.12, 4.946, 20.577], [-7.278, 4.946, 20.577], [-4.435, 4.946, 20.577], [-1.592, 4.946, 20.577], [-18.648, 4.946, 20.577], [-15.805, 7.602, 20.577], [-12.963, 7.602, 20.577], [-10.12, 7.602, 20.577], [-7.278, 7.602, 20.577], [-4.435, 7.602, 20.577], [-1.592, 7.602, 20.577], [-18.648, 7.602, 20.577], [-17.226, 6.274, 22.471], [-14.384, 6.274, 22.471], [-11.541, 6.274, 22.471], [-8.699, 6.274, 22.471], [-5.856, 6.274, 22.471], [-3.014, 6.274, 22.471], [-0.171, 6.274, 22.471], [-17.226, 3.618, 22.471], [-14.384, 3.618, 22.471], [-11.541, 3.618, 22.471], [-8.699, 3.618, 22.471], [-5.856, 3.618, 22.471], [-3.014, 3.618, 22.471], [-0.171, 3.618, 22.471]]}, "structure_relaxed_by_DFT": {"cell_angstrom": [[0.0, 5.311, 0.0], [-19.898, 0.0, 0.0], [0.0, 0.0, 27.971]], "elements": ["O", "O", "O", "O", "O", "O", "O", "O", "Ga", "Ga", "Ga", "Ga", "Ga", "Ga", "Ga", "Ga", "O", "O", "O", "O", "O", "O", "O", "O", "Ga", "Ga", "Ga", "Ga", "Ga", "Ga", "Ga", "Ga", "O", "O", "O", "O", "O", "O", "O", "O", "O", "O", "O", "O", "O", "O", "O", "O", "Ga", "Ga", "Ga", "Ga", "Ga", "Ga", "Ga", "Ga", "O", "O", "O", "O", "O", "O", "O", "O", "Ga", "Ga", "Ga", "Ga", "Ga", "Ga", "Ga", "Ga", "O", "O", "O", "O", "O", "O", "O", "O", "O", "O", "O", "O", "O", "O", "O", "O", "Ga", "Ga", "Ga", "Ga", "Ga", "Ga", "Ga", "Ga", "O", "O", "O", "O", "O", "O", "O", "O", "Ga", "Ga", "Ga", "Ga", "Ga", "Ga", "Ga", "Ga", "O", "O", "O", "O", "O", "O", "O", "O", "Rh", "Rh", "Rh", "Rh", "Rh", "Rh", "Rh", "Rh", "Rh", "Rh", "Rh", "Rh", "Rh", "Rh", "Rh", "Rh", "Rh", "Rh", "Rh", "Rh", "Rh", "Rh", "Rh", "Rh", "Rh", "Rh", "Rh", "Rh", "Rh", "Rh", "Rh", "Rh", "Rh", "Rh", "Rh", "Rh", "Rh", "Rh", "Rh", "Rh", "Rh", "Rh", "Rh", "Rh", "Rh", "Rh", "Rh", "Rh", "Rh", "Rh", "Rh", "Rh", "Rh", "Rh", "Rh", "Rh"], "positions_angstrom": [[-13.178, 4.218, 5.5], [-8.204, 4.218, 5.5], [-3.229, 4.218, 5.5], [-18.153, 4.218, 5.5], [-14.185, 1.563, 5.5], [-9.21, 1.563, 5.5], [-4.236, 1.563, 5.5], [-19.159, 1.563, 5.5], [-12.602, 0.678, 5.912], [-7.628, 0.678, 5.912], [-2.653, 0.678, 5.912], [-17.577, 0.678, 5.912], [-14.761, 3.334, 5.912], [-9.786, 3.334, 5.912], [-4.812, 3.334, 5.912], [-19.735, 3.334, 5.912], [-10.914, 4.802, 6.48], [-5.939, 4.802, 6.48], [-0.965, 4.802, 6.48], [-15.888, 4.802, 6.48], [-11.475, 2.147, 6.481], [-6.5, 2.147, 6.481], [-1.526, 2.147, 6.481], [-16.449, 2.147, 6.481], [-12.4, 3.638, 7.292], [-7.426, 3.638, 7.292], [-2.451, 3.638, 7.292], [-17.375, 3.638, 7.292], [-14.962, 0.983, 7.292], [-9.988, 0.983, 7.292], [-5.014, 0.983, 7.292], [-0.039, 0.983, 7.292], [-13.213, 0.244, 7.727], [-8.238, 0.244, 7.727], [-3.264, 0.244, 7.727], [-18.187, 0.244, 7.727], [-14.15, 2.899, 7.727], [-9.175, 2.899, 7.727], [-4.201, 2.899, 7.727], [-19.124, 2.899, 7.727], [-10.716, 1.14, 9.079], [-5.742, 1.14, 9.079], [-0.768, 1.14, 9.079], [-15.691, 1.14, 9.079], [-11.67, 3.795, 9.079], [-6.696, 3.795, 9.079], [-1.721, 3.795, 9.079], [-16.645, 3.795, 9.079], [-14.921, 3.031, 9.455], [-9.947, 3.031, 9.455], [-4.972, 3.031, 9.455], [-19.896, 3.031, 9.455], [-12.44, 0.375, 9.455], [-7.466, 0.375, 9.455], [-2.491, 0.375, 9.455], [-17.415, 0.375, 9.455], [-13.413, 1.841, 10.206], [-8.438, 1.841, 10.206], [-3.464, 1.841, 10.206], [-18.387, 1.841, 10.206], [-13.947, 4.496, 10.206], [-8.972, 4.496, 10.206], [-3.998, 4.496, 10.206], [-18.921, 4.496, 10.206], [-14.928, 0.651, 10.962], [-9.951, 0.651, 10.96], [-4.968, 0.652, 10.964], [-19.893, 0.652, 10.952], [-12.443, 3.307, 10.964], [-7.46, 3.306, 10.96], [-2.483, 3.307, 10.963], [-17.416, 3.308, 10.952], [-10.712, 2.548, 11.303], [-5.723, 2.542, 11.306], [-0.761, 2.545, 11.301], [-15.685, 2.545, 11.285], [-11.688, 5.197, 11.307], [-6.699, 5.203, 11.303], [-1.726, 5.201, 11.286], [-16.65, 5.2, 11.302], [-13.21, 3.441, 12.741], [-8.205, 3.464, 12.722], [-3.226, 3.492, 12.739], [-18.148, 3.456, 12.706], [-14.184, 0.837, 12.739], [-9.206, 0.809, 12.722], [-4.2, 0.786, 12.741], [-19.16, 0.801, 12.706], [-12.46, 0.088, 13.056], [-7.473, 0.063, 13.059], [-2.467, 0.029, 13.043], [-17.45, 0.033, 13.055], [-14.944, 2.685, 13.04], [-9.937, 2.719, 13.059], [-4.95, 2.742, 13.056], [0.04, 2.688, 13.055], [-10.937, 4.183, 13.822], [-5.938, 4.181, 13.824], [-0.983, 4.142, 13.814], [-15.9, 4.139, 13.834], [-11.472, 1.526, 13.824], [-6.473, 1.527, 13.823], [-1.509, 1.484, 13.834], [-16.425, 1.487, 13.814], [-12.413, 3.053, 14.565], [-7.457, 3.032, 14.62], [-2.424, 2.996, 14.689], [-17.343, 2.992, 14.668], [-14.986, 0.341, 14.689], [-9.952, 0.377, 14.619], [-4.995, 0.396, 14.564], [-19.964, 0.336, 14.668], [-13.226, 4.86, 14.848], [-8.183, 4.888, 14.896], [-3.152, 4.824, 15.149], [-18.211, 4.788, 14.873], [-14.257, 2.168, 15.156], [-9.226, 2.233, 14.894], [-4.183, 2.204, 14.848], [-19.096, 2.132, 14.874], [-15.789, 4.971, 16.974], [-12.952, 4.941, 16.875], [-10.171, 4.95, 16.992], [-7.263, 4.949, 16.824], [-4.508, 4.93, 16.839], [-1.521, 4.977, 16.776], [-18.614, 4.958, 16.887], [-15.881, 7.632, 16.775], [-12.893, 7.585, 16.839], [-10.137, 7.604, 16.825], [-7.23, 7.605, 16.993], [-4.447, 7.597, 16.875], [-1.614, 7.627, 16.973], [-18.682, 7.613, 16.888], [-17.22, 6.295, 18.68], [-14.389, 6.261, 18.71], [-11.565, 6.272, 18.678], [-8.716, 6.269, 18.698], [-5.805, 6.245, 18.685], [-3.024, 6.269, 18.691], [-0.166, 6.247, 18.695], [-17.235, 3.591, 18.696], [-14.376, 3.613, 18.691], [-11.595, 3.589, 18.685], [-8.684, 3.613, 18.698], [-5.835, 3.617, 18.678], [-3.011, 3.605, 18.71], [-0.18, 3.64, 18.68], [-15.806, 4.937, 20.534], [-12.964, 4.937, 20.534], [-10.121, 4.937, 20.534], [-7.279, 4.937, 20.534], [-4.436, 4.937, 20.534], [-1.594, 4.937, 20.534], [-18.649, 4.937, 20.534], [-15.806, 7.593, 20.534], [-12.964, 7.593, 20.534], [-10.121, 7.593, 20.534], [-7.279, 7.593, 20.534], [-4.436, 7.593, 20.534], [-1.594, 7.593, 20.534], [-18.649, 7.593, 20.534], [-17.228, 6.265, 22.428], [-14.385, 6.265, 22.428], [-11.542, 6.265, 22.428], [-8.7, 6.265, 22.428], [-5.857, 6.265, 22.428], [-3.015, 6.265, 22.428], [-0.172, 6.265, 22.428], [-17.228, 3.61, 22.428], [-14.385, 3.61, 22.428], [-11.542, 3.61, 22.428], [-8.7, 3.61, 22.428], [-5.857, 3.61, 22.428], [-3.015, 3.61, 22.428], [-0.172, 3.61, 22.428]]}, "notes_on_the_results": {"warnings": ["The ceramic's top, from which the height is taken, is at its highest O, and 0.25 Å above the bare face's. Of the atoms in its outer 1 Å, 2 of 16 O have risen by 0.24 to 0.25 Å, 6 of 8 Ga have risen by 0.13 to 0.20 Å and 6 of 16 O have sunk by 0.10 to 0.11 Å. The rest have kept their heights within 0.1 Å."]}, "run_times": ["search of a film's placings with PET-MAD (176 atoms): 148 s on 16 vCPUs (AMD EPYC).", "r²SCAN+rVV10 relaxation of a slab, 5 runs (56 to 176 atoms): 32 to 1,023 s each on 16 vCPUs (AMD EPYC, Intel Xeon).", "r²SCAN+rVV10 levels of a slab (176 atoms): 267 s on 16 vCPUs (Intel Xeon)."]}